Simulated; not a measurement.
{"formula": "BaAu2GeSe2S2", "space_group": "C2", "property": "electronic permittivity and Born charges", "method": {"name": "HSE06 perturbation theory, with the ions held, on the structure from r²SCAN+rVV10", "program": "dft", "known_error": "In our tests of HSE06 on 19 crystals without moments, the electronic permittivity was typically 2% from the measured one, and at worst 35% too low."}, "notes": ["The indices and the reflectance, at normal incidence, hold well below the gap and above the vibrations, and the polarisability is by Clausius and Mossotti's relation. A single permittivity is a mean over directions, and the single index and the reflectance follow from the mean electronic permittivity. The principal indices are listed lowest first, and the birefringence is their spread.", "Tensors have x along a and y in the plane of a and b, and a Born tensor is that of the atom at its site's listed position, with a row for each direction of the field.", "The structure's stability wasn't tested in HSE06.", "The values leave out spin–orbit coupling."], "caution": "Some of these results are doubtful; see the notes after them.", "values": {"electronic_permittivity": 6.33, "refractive_index": 2.52, "principal_refractive_indices": [2.392, 2.484, 2.666], "birefringence": 0.274, "reflectance_below_the_gap": 0.186, "electronic_polarisability_Å3_per_formula_unit": 31.8, "electronic_permittivity_tensor": [[6.25, 0, -0.67], [0, 6.17, 0], [-0.67, 0, 6.58]], "born_charges_e": [{"site": "Ba", "mean": 2.91, "tensor": [[2.95, 0, 0.53], [0, 3.07, 0], [0.55, 0, 2.71]]}, {"site": "Au", "mean": 0.48, "tensor": [[0.21, -0.12, -0.31], [-0.15, 0.66, 0.13], [-0.32, 0.08, 0.56]]}, {"site": "Ge", "mean": 2.66, "tensor": [[2.98, 0, -0.31], [0, 1.83, 0], [-0.27, 0, 3.17]]}, {"site": "Se", "mean": -1.52, "tensor": [[-1.5, -0.29, -0.11], [-0.13, -1.48, 0.07], [0.23, 0.3, -1.57]]}, {"site": "S", "mean": -1.74, "tensor": [[-1.67, -0.11, 0.31], [0.06, -1.63, 0.35], [-0.05, 0.55, -1.93]]}]}, "structure": {"cell": {"a": 10.296, "b": 7.807, "c": 6.536, "beta": 127.5}, "sites": [["Ba", "2a", 0, 0, 0], ["Au", "4c", 0.1781, 0.4825, 0.16], ["Ge", "2b", 0, 0.487, 0.5], ["Se", "4c", 0.1684, 0.6654, 0.4557], ["S", "4c", 0.1619, 0.3191, 0.8477]], "relaxed_in": "r²SCAN+rVV10", "starting_structure": "a calculated one from the Open Quantum Materials Database"}, "ground_state": {"method": "r²SCAN+rVV10", "program": "dft", "energy_above_hull_meV_per_atom": 29, "magnetic_order": "none"}, "notes_on_the_results": {"notes": ["Where the gap without exact exchange is narrow or closed, as it is here, HSE06's electronic permittivity can be far off.", "The remaining notes are on the crystal's structure and ground state.", "At its size, the gap in r²SCAN+rVV10 is typically 20 to 40% too narrow, by our tests, and can be under half the real one."]}, "run_times": {"this_property": ["HSE06 single point (8 atoms, 48 k-points): 18 s on 16 vCPUs (AMD EPYC).", "HSE06 DFPT permittivity and Born charges with their ground state (8 atoms, 48 k-points, 4×4×4 k-mesh for the field's response in a reduced basis, 8×8×8 k-mesh for the sum of the electric susceptibility, 2×2×2 k-mesh for the exact exchange in that response): 24 min on 32 vCPUs (AMD EPYC).", "Together these used 13 vCPU-hours."]}}